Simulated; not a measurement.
{"formula": "HfPtCuZn", "space_group": "F-43m", "property": "relaxed structure and formation energy", "method": {"name": "r²SCAN", "program": "dft", "known_error": "On alloys and other crystals with few anions or none in our tests, it missed measured formation enthalpies by 0.05 eV per atom and volumes by 1.5% on average. Its competing phases and elements may have used any of our builds. Put on one zero, their energies agreed within 0.13 meV per atom in nine of ten, but about one magnetic run in fifty ended in another state."}, "notes": ["A learned potential took the relaxation's first steps, and DFT finished it. No distortion of lower symmetry was looked for, except any that an order of spins or orbitals brings, so the crystal may be unstable against one.", "The values with spin–orbit coupling rest on a further run, with no atom moved. All the others leave it out.", "The hull is built from a list of measured and predicted phases of these elements, in the same method. Most of those were relaxed by a learned potential and then loosely by DFT, which in a few left the potential's cell as it was.", "In our tests the cohesive energies of 22 transition metals missed by 0.4 eV per atom on average, and a compound carries its elements' errors in proportion.", "The states at the Fermi level are averaged over about 0.1 eV.", "The formation energy is relative to hcp Hf, fcc Pt, fcc Cu and hcp Zn.", "Our list of phases has no other structure of this formula, so none was compared."], "structure": {"cell": {"a": 6.277}, "sites": [["Hf", "4a", 0, 0, 0], ["Pt", "4c", 0.25, 0.25, 0.25], ["Cu", "4d", 0.75, 0.75, 0.75], ["Zn", "4b", 0.5, 0.5, 0.5]], "relaxed_in": "r²SCAN", "before_relaxation": {"source": "a calculated one from the Open Quantum Materials Database", "space_group": "F-43m", "cell": {"a": 6.318}, "sites": [["Hf", "4a", 0, 0, 0], ["Pt", "4c", 0.25, 0.25, 0.25], ["Cu", "4d", 0.75, 0.75, 0.75], ["Zn", "4b", 0.5, 0.5, 0.5]]}}, "values": {"formation_energy_eV_per_atom": -0.597, "energy_above_hull_meV_per_atom": 88, "cohesive_energy_eV_per_atom": 4.95, "band_gap_eV": 0.0, "states_at_fermi_level_per_eV_per_atom": 0.5, "unenhanced_sommerfeld_coefficient_mJ_per_K2_per_mol_of_atoms": 1.17, "density_g_per_cm3": 13.49, "volume_Å3_per_atom": 15.46, "magnetic_order": "none", "formation_energy_with_spin_orbit_eV_per_atom": -0.592, "band_gap_with_spin_orbit_eV": 0.0, "states_at_fermi_level_with_spin_orbit_per_eV_per_atom": 0.5, "dimensions_of_bonding": 3, "is_polar": false, "nearest_neighbours_Å": {"Hf–Cu": 2.72, "Hf–Pt": 2.72, "Pt–Zn": 2.72}, "neighbours": {"Hf": "4 Pt at 2.72 Å, 4 Cu at 2.72 Å and 6 Zn at 3.14 Å", "Pt": "4 Hf at 2.72 Å, 4 Zn at 2.72 Å and 6 Cu at 3.14 Å", "Cu": "4 Hf at 2.72 Å, 4 Zn at 2.72 Å and 6 Pt at 3.14 Å", "Zn": "4 Pt at 2.72 Å, 4 Cu at 2.72 Å and 6 Hf at 3.14 Å"}, "lowest_mixture_of_other_formulas": [{"formula": "HfPtZn", "space_group": "Cmcm", "share_of_atoms": 0.643, "formation_energy_eV_per_atom": -0.908, "structure_is_by_analogy": true}, {"formula": "HfPtCu4", "space_group": "F-43m", "share_of_atoms": 0.214, "formation_energy_eV_per_atom": -0.426, "structure_is_from": "Alexandria"}, {"formula": "Cu3Zn", "space_group": "Pm-3m", "share_of_atoms": 0.143, "formation_energy_eV_per_atom": -0.076, "structure_is_by_analogy": true}], "energy_above_that_mixture_meV_per_atom": 88}, "notes_on_the_results": {"notes": ["No lower state came from starting with parallel or opposed spins."]}, "run_times": {"relaxation_and_ground_state": ["The learned potential PET-MAD, first guess at the structure, which DFT may not use (4 atoms): 11 s on 4 vCPUs (Intel Xeon).", "r²SCAN single point, 7 runs: from 7 s (4 atoms, 8×8×8 k-mesh, light settings) to 25 s (8 atoms, 256 k-points, spin-polarised, light settings) on 4 vCPUs, summing to 86 s.", "r²SCAN relaxation, 2 runs (4 atoms): 6 s (9×9×9 k-mesh, 4 steps) and 24 s (15×15×15 k-mesh, 2 steps) on 4 vCPUs.", "r²SCAN single point with band energies (4 atoms, 9×9×9 k-mesh, bands at 132 k-points): 17 s on 4 vCPUs (Intel Xeon).", "r²SCAN single point with density of states (4 atoms, 13×13×13 k-mesh): 25 s on 4 vCPUs (Intel Xeon).", "r²SCAN+SOC single point with density of states (4 atoms, 13×13×13 k-mesh): 13 s on 16 vCPUs (Intel Xeon).", "Together these used 15 vCPU-minutes."]}}